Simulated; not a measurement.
{"formula": "Ba6BiAs2Br3", "space_group": "C2/m", "property": "electric field gradients and quadrupole couplings", "method": {"name": "r²SCAN+rVV10", "program": "dft", "known_error": "In our tests on 74 crystals, 83 quadrupole couplings of various elements lay typically 10% from the measured ones, and within 25% four times in five, though small ones can be far off."}, "notes": ["The gradients are for atoms at rest. Vzz is the tensor's principal value of largest size. A coupling is the size of eQVzz/h, for the isotope's tabulated quadrupole moment Q (Stone, IAEA, INDC(NDS)-0833, 2021, and for Bi arXiv:2503.19488). A site's number counts its element's sites in the structure's order. The gradients are calculated with harder PAW data than usual, which can change the gradients at elements other than Bi by about a tenth.", "Spin–orbit coupling is left out, which can move the gradients at and beside Bi. In our tests it moved some heavy elements' by next to nothing, and Bi's in Bi₂Se₃ by over half.", "The remaining notes are on the crystal's structure and ground state.", "Without spin–orbit coupling, the gap in r²SCAN+rVV10 of a compound of Pb, Bi or Po can be far wider than the real one, as it is in PbTe and Bi₂Te₃.", "With spin–orbit coupling a gap in r²SCAN+rVV10 is usually too narrow, so it needn't be nearer the real one than the gap without."], "structure": {"cell": {"a": 20.892, "b": 4.853, "c": 9.573, "beta": 101.84}, "sites": [["Ba", "4i", 0.1663, 0, 0.1083], ["Ba", "4i", 0.1739, 0, 0.5688], ["Ba", "4i", 0.4912, 0, 0.7494], ["Bi", "2a", 0, 0, 0], ["As", "4i", 0.3322, 0, 0.6617], ["Br", "2c", 0, 0, 0.5], ["Br", "4i", 0.3336, 0, 0.1662]], "relaxed_in": "r²SCAN+rVV10", "starting_structure": "a calculated one from the Alexandria database"}, "values": {"sites": {"Ba1": {"Vzz_1e21_V_per_m2": 4.77, "asymmetry": 0.13, "isotope": "137Ba", "quadrupole_coupling_size_MHz": 27.2, "highest_NQR_line_MHz": 13.6}, "Ba2": {"Vzz_1e21_V_per_m2": 4.85, "asymmetry": 0.19, "isotope": "137Ba", "quadrupole_coupling_size_MHz": 27.7, "highest_NQR_line_MHz": 13.9}, "Ba3": {"Vzz_1e21_V_per_m2": 4.62, "asymmetry": 0.0, "isotope": "137Ba", "quadrupole_coupling_size_MHz": 26.4, "highest_NQR_line_MHz": 13.2}, "Bi": {"Vzz_1e21_V_per_m2": 13.1, "asymmetry": 0.26, "Vzz_axis": "at 58° to its shortest bond (to Ba)", "isotope": "209Bi", "quadrupole_coupling_size_MHz": 134, "highest_NQR_line_MHz": 22.2}, "As": {"Vzz_1e21_V_per_m2": 3.21, "asymmetry": 0.23, "isotope": "75As", "quadrupole_coupling_size_MHz": 24.2, "highest_NQR_line_MHz": 12.2}, "Br1": {"Vzz_1e21_V_per_m2": -3.36, "asymmetry": 0.23, "isotope": "79Br", "quadrupole_coupling_size_MHz": 25.1, "highest_NQR_line_MHz": 12.7}, "Br2": {"Vzz_1e21_V_per_m2": -3.64, "asymmetry": 0.19, "isotope": "79Br", "quadrupole_coupling_size_MHz": 27.2, "highest_NQR_line_MHz": 13.7}}}, "ground_state": {"method": "r²SCAN+rVV10", "program": "dft", "energy_above_hull_meV_per_atom": 26, "magnetic_order": "none"}, "notes_on_the_results": {"notes": ["By Löwdin's projections, Bi's p orbital along the axis of Vzz holds 1.34 electrons, and the two across it 1.32 each on average. These counts move charge from anions to cations, so they compare only between sites with like neighbours, and to about 0.03 electron. In our tests an imbalance of under 0.2 electron followed the gradient poorly."]}, "run_times": {"this_property": ["r²SCAN+rVV10 single point with electric field gradients (12 atoms, 96 k-points, 800 eV cutoff): 56 s on 16 vCPUs (Intel Xeon).", "r²SCAN+rVV10 single point (12 atoms, 96 k-points): 27 s on 16 vCPUs (Intel Xeon).", "Together these used 22 vCPU-minutes."]}}